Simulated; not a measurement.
{"formula": "AgC2N3", "space_group": "Pnma", "property": "phonon spectrum", "method": {"name": "harmonic phonons by finite displacements in r²SCAN+rVV10", "program": "Our DFT code for the forces and phonopy 4.13 for the interpolation, with our own scripts for the force constants and sums", "known_error": "In our tests of r²SCAN, 11 of 136 crystals with a measured structure had an imaginary mode, and in 7 crystals whose lowest mode was at 20i to 73i cm⁻¹, VASP's lay within 9 cm⁻¹ of it."}, "notes": ["The force constants are from frozen waves at 8 distinct wavevectors, on a superlattice that is at least 6 Å across.", "The LO–TO splitting is from Born charges and ε∞ found by perturbation theory in our DFT code with r²SCAN.", "The optical frequencies at Γ are without the shift of the longitudinal modes.", "The zone's boundary is listed only where a wave doubles the cell.", "The dispersion's lines are in the reciprocal axes of the conventional cell, and run from Γ up to the wave that doubles the primitive cell. A point with * is interpolated, which is least sure for the lowest branches, and can make a real mode imaginary. At ζ = 0 the longitudinal modes have their shift for that direction. On a superlattice under 10 Å across, a low mode with * can be off by half or more, as one was in our test of HfVGe.", "A negative frequency is an imaginary one.", "Wavevectors q are in the reciprocal axes of the conventional cell.", "The remaining notes are on the crystal's structure and ground state.", "The gap in r²SCAN+rVV10 is typically 20 to 30% too narrow, by our tests."], "caution": "Some of these results are doubtful; see the notes after them.", "values": {"has_imaginary_modes": true, "most_imaginary_frequency_cm-1": -66, "most_imaginary_at": "q = (0, 0, 1/2)", "highest_frequency_cm-1": 2350, "optical_frequencies_at_gamma_cm-1": [-60, -57, -56, -42, 16, 21, 32, 35, 42, 50, 51, 57, 58, 59, 59, 63, 68, 82, 84, 87, 106, 114, 118, 131, 132, 149, 166, 175, 184, 202, 238, 248, 251, 269, 283, 333, 351, 468, 469, 469, 469, 497, 500, 501, 509, 512, 513, 514, 515, 630, 633, 639, 643, 952, 959, 960, 961, 1456, 1459, 1463, 1466, 2269, 2285, 2287, 2307, 2311, 2312, 2316, 2347], "highest_longitudinal_frequency_at_gamma_cm-1": 2350, "frequencies_at_zone_boundary_cm-1": {"q = (0, 0, 1/2)": [-66, -66, -53, -53, 27, 27, 30, 30, 33, 33, 48, 48, 55, 55, 59, 59, 71, 71, 79, 79, 89, 89, 105, 105, 113, 113, 129, 129, 157, 157, 189, 189, 211, 211, 255, 255, 275, 275, 343, 343, 468, 468, 469, 469, 499, 499, 505, 505, 513, 513, 514, 514, 635, 635, 641, 641, 958, 958, 961, 961, 1458, 1458, 1462, 1462, 2278, 2278, 2284, 2284, 2315, 2315, 2332, 2332], "q = (1/2, 0, 1/2)": [-63, -63, -56, -56, 27, 27, 31, 31, 45, 45, 49, 49, 49, 49, 61, 61, 71, 71, 76, 76, 89, 89, 105, 105, 116, 116, 135, 135, 166, 166, 170, 170, 211, 211, 236, 236, 315, 315, 322, 322, 469, 469, 469, 469, 499, 499, 504, 504, 513, 513, 514, 514, 637, 637, 639, 639, 959, 959, 960, 960, 1459, 1459, 1461, 1461, 2281, 2281, 2281, 2281, 2315, 2315, 2332, 2332], "q = (1/2, 0, 0)": [-59, -59, -49, -49, 8, 8, 16, 16, 30, 30, 39, 39, 53, 53, 59, 59, 60, 60, 74, 74, 77, 77, 93, 93, 116, 116, 140, 140, 163, 163, 171, 171, 200, 200, 245, 245, 316, 316, 323, 323, 468, 468, 469, 469, 498, 498, 507, 507, 512, 512, 515, 515, 631, 631, 641, 641, 955, 955, 961, 961, 1461, 1461, 1467, 1467, 2286, 2286, 2308, 2308, 2313, 2313, 2348, 2348], "q = (0, 1/2, 0)": [13, 13, 38, 38, 42, 42, 46, 46, 48, 48, 66, 66, 115, 115, 120, 120, 125, 125, 132, 132, 149, 149, 154, 154, 156, 156, 162, 162, 177, 177, 186, 186, 204, 204, 250, 250, 258, 258, 337, 337, 495, 495, 496, 496, 498, 498, 500, 500, 529, 529, 529, 529, 631, 631, 634, 634, 950, 950, 953, 953, 1455, 1455, 1458, 1458, 2245, 2245, 2248, 2248, 2294, 2294, 2295, 2295], "q = (0, 1/2, 1/2)": [14, 14, 24, 24, 28, 28, 44, 44, 48, 48, 65, 65, 105, 105, 108, 108, 119, 119, 134, 134, 148, 148, 152, 152, 160, 160, 166, 166, 185, 185, 192, 192, 205, 205, 250, 250, 259, 259, 336, 336, 492, 492, 494, 494, 499, 499, 501, 501, 529, 529, 530, 530, 631, 631, 635, 635, 950, 950, 953, 953, 1455, 1455, 1458, 1458, 2245, 2245, 2249, 2249, 2293, 2293, 2294, 2294], "q = (1/2, 1/2, 1/2)": [24, 24, 24, 24, 39, 39, 39, 39, 58, 58, 58, 58, 106, 106, 106, 106, 129, 129, 129, 129, 147, 147, 147, 147, 163, 163, 163, 163, 186, 186, 186, 186, 215, 215, 215, 215, 311, 311, 311, 311, 493, 493, 493, 493, 500, 500, 500, 500, 529, 529, 529, 529, 633, 633, 633, 633, 952, 952, 952, 952, 1456, 1456, 1456, 1456, 2247, 2247, 2247, 2247, 2293, 2293, 2293, 2293], "q = (1/2, 1/2, 0)": [35, 35, 35, 35, 46, 46, 46, 46, 54, 54, 54, 54, 120, 120, 120, 120, 131, 131, 131, 131, 147, 147, 147, 147, 163, 163, 163, 163, 176, 176, 176, 176, 215, 215, 215, 215, 311, 311, 311, 311, 495, 495, 495, 495, 499, 499, 499, 499, 529, 529, 529, 529, 633, 633, 633, 633, 952, 952, 952, 952, 1456, 1456, 1456, 1456, 2247, 2247, 2247, 2247, 2294, 2294, 2294, 2294]}, "dispersion_cm-1": {"(ζ, 0, 0)": {"ζ = 0": [-60, -57, -56, -42, 0, 0, 0, 15, 21, 33, 35, 42, 50, 51, 57, 58, 59, 59, 63, 68, 82, 84, 90, 106, 114, 118, 131, 132, 149, 166, 175, 184, 202, 238, 248, 251, 269, 283, 337, 351, 468, 469, 469, 469, 497, 500, 504, 509, 512, 513, 514, 515, 630, 633, 639, 643, 953, 959, 960, 961, 1459, 1463, 1466, 1468, 2285, 2287, 2307, 2311, 2312, 2314, 2347, 2350], "ζ = 1/4*": [-60, -58, -53, -44, 4, 8, 12, 18, 25, 31, 33, 47, 51, 51, 56, 59, 59, 62, 63, 72, 81, 82, 90, 101, 115, 118, 134, 141, 146, 165, 172, 189, 194, 217, 240, 254, 289, 298, 331, 344, 468, 469, 469, 469, 497, 499, 505, 509, 512, 513, 514, 515, 630, 632, 639, 642, 953, 957, 960, 961, 1459, 1462, 1466, 1468, 2286, 2287, 2307, 2310, 2313, 2314, 2348, 2349], "ζ = 1/2": [-59, -59, -49, -49, 8, 8, 16, 16, 30, 30, 39, 39, 53, 53, 59, 59, 60, 60, 74, 74, 77, 77, 93, 93, 116, 116, 140, 140, 163, 163, 171, 171, 200, 200, 245, 245, 316, 316, 323, 323, 468, 468, 469, 469, 498, 498, 507, 507, 512, 512, 515, 515, 631, 631, 641, 641, 955, 955, 961, 961, 1461, 1461, 1467, 1467, 2286, 2286, 2308, 2308, 2313, 2313, 2348, 2348]}, "(0, ζ, 0)": {"ζ = 0": [-60, -57, -56, -41, 0, 0, 0, 15, 21, 32, 35, 42, 50, 51, 57, 58, 59, 63, 63, 82, 84, 87, 104, 106, 114, 118, 131, 132, 149, 166, 175, 184, 202, 238, 248, 251, 269, 283, 333, 351, 469, 469, 469, 483, 497, 500, 501, 509, 512, 513, 514, 515, 630, 633, 639, 643, 952, 959, 960, 961, 1456, 1459, 1463, 1466, 2269, 2285, 2287, 2307, 2311, 2312, 2316, 2347], "ζ = 1/4*": [-8, 30, 34, 34, 35, 37, 42, 42, 49, 54, 58, 76, 82, 87, 91, 91, 103, 104, 114, 115, 115, 120, 127, 132, 138, 143, 143, 145, 151, 167, 171, 186, 193, 225, 248, 250, 262, 273, 333, 346, 482, 483, 484, 491, 497, 499, 500, 505, 521, 521, 522, 523, 629, 633, 635, 639, 950, 955, 956, 957, 1456, 1456, 1459, 1460, 2256, 2265, 2267, 2291, 2298, 2299, 2304, 2305], "ζ = 1/2": [13, 13, 38, 38, 42, 42, 46, 46, 48, 48, 66, 66, 115, 115, 120, 120, 125, 125, 132, 132, 149, 149, 154, 154, 156, 156, 162, 162, 177, 177, 186, 186, 204, 204, 250, 250, 258, 258, 337, 337, 495, 495, 496, 496, 498, 498, 500, 500, 529, 529, 529, 529, 631, 631, 634, 634, 950, 950, 953, 953, 1455, 1455, 1458, 1458, 2245, 2245, 2248, 2248, 2294, 2294, 2295, 2295]}, "(0, 0, ζ)": {"ζ = 0": [-60, -57, -56, -42, 0, 0, 0, 15, 21, 32, 35, 42, 50, 51, 57, 58, 59, 59, 68, 81, 82, 84, 87, 114, 118, 122, 131, 132, 149, 175, 179, 184, 202, 238, 249, 251, 269, 284, 333, 351, 468, 469, 469, 469, 497, 500, 501, 509, 512, 513, 514, 515, 630, 639, 640, 643, 952, 960, 961, 963, 1456, 1459, 1464, 1466, 2269, 2285, 2288, 2307, 2311, 2316, 2334, 2347], "ζ = 1/4*": [-64, -61, -56, -47, 20, 23, 25, 25, 28, 34, 42, 42, 46, 53, 57, 59, 68, 70, 75, 81, 81, 83, 100, 110, 114, 120, 131, 133, 151, 166, 183, 192, 197, 229, 251, 254, 266, 284, 338, 347, 468, 469, 469, 469, 497, 501, 501, 508, 512, 513, 513, 515, 632, 638, 640, 642, 955, 960, 960, 962, 1457, 1458, 1463, 1464, 2273, 2282, 2284, 2300, 2310, 2315, 2332, 2340], "ζ = 5/12*": [-66, -64, -54, -51, 26, 27, 29, 29, 32, 36, 47, 50, 51, 53, 59, 60, 70, 72, 79, 80, 86, 88, 105, 107, 110, 116, 129, 130, 155, 160, 187, 191, 204, 217, 254, 256, 270, 279, 342, 343, 468, 469, 469, 469, 498, 500, 503, 506, 513, 513, 514, 514, 634, 636, 640, 641, 957, 959, 960, 961, 1457, 1459, 1461, 1463, 2276, 2280, 2282, 2288, 2314, 2315, 2331, 2334], "ζ = 1/2": [-66, -66, -53, -53, 27, 27, 30, 30, 33, 33, 48, 48, 55, 55, 59, 59, 71, 71, 79, 79, 89, 89, 105, 105, 113, 113, 129, 129, 157, 157, 189, 189, 211, 211, 255, 255, 275, 275, 343, 343, 468, 468, 469, 469, 499, 499, 505, 505, 513, 513, 514, 514, 635, 635, 641, 641, 958, 958, 961, 961, 1458, 1458, 1462, 1462, 2278, 2278, 2284, 2284, 2315, 2315, 2332, 2332]}}, "density_of_states": {"bin_width_cm-1": 200, "percent_of_modes": [44, 10, 17, 6, 6, 0, 0, 6, 0, 0, 0, 11], "percent_imaginary": 1.4}, "mean_frequency_cm-1": null, "zero_point_energy_meV_per_atom": null, "vibrational_entropy_J_per_K_mol_atoms": null, "isochoric_heat_capacity_J_per_K_mol_atoms": null}, "structure": {"cell": {"a": 16.017, "b": 3.399, "c": 6.049}, "sites": [["Ag", "4c", 0.0815, 0.25, 0.103], ["C", "4c", 0.2753, 0.25, 0.9806], ["C", "4c", 0.4109, 0.25, 0.1092], ["N", "4c", 0.2025, 0.25, 0.972], ["N", "4c", 0.3553, 0.25, 0.9564], ["N", "4c", 0.4675, 0.25, 0.2307]], "relaxed_in": "r²SCAN+rVV10", "starting_structure": "a calculated one from the Materials Project"}, "ground_state": {"method": "r²SCAN+rVV10", "program": "our DFT code", "energy_above_hull_meV_per_atom": 423, "magnetic_order": "none"}, "notes_on_the_results": {"notes": ["There are imaginary modes at 4 of the 8 wavevectors that were calculated. The lowest calculated mode is 66i cm⁻¹ at q = (0, 0, 1/2). It has 96% of its kinetic energy on N, and moves the atoms mostly along b. N moves furthest. So the crystal would distort at 0 K, unless zero-point motion prevents it. Heat can make such a structure stable, which harmonic phonons can't show.", "The sums over the modes don't count as values, since they need every mode to be real. With every imaginary mode, which is 1.4% of all, taken as a real one of the same size, the sums over the zone give a mean frequency of 578 cm⁻¹, a zero-point energy of 107.5 meV per atom, and at 298 K an entropy of 26.2 and a heat capacity of 16.9 J/(K·mol of atoms). The lowest gap in the spectrum runs from 351 to 468 cm⁻¹.", "The remaining notes are on the crystal's structure and ground state.", "Another structure of this formula, one from the Materials Project in space group P3_121, lies 11 meV per atom below the crystal."]}, "run_times": {"this_property": ["Our DFT code, r²SCAN+rVV10 single point (24 atoms, 48 k-points): 24 s on 4 vCPUs (AMD EPYC).", "Our DFT code, r²SCAN+rVV10 single point, 97 runs: from 7 s (24 atoms, 48 k-points) to 28 s (48 atoms, 24 k-points) on 16 vCPUs (AMD EPYC), summing to 34 min.", "Our DFT code, r²SCAN DFPT permittivity and Born charges with their ground state (24 atoms, 30 k-points, further k-points of its own for the field's response): 26 s on 16 vCPUs (AMD EPYC).", "phonopy, phonon spectrum and thermal properties from given force constants (24 atoms): 4 s on 4 vCPUs (AMD EPYC).", "phonopy, phonon density of states from given force constants (24 atoms): 2 s on 4 vCPUs (AMD EPYC).", "phonopy, phonon dispersion from given force constants (24 atoms): 2 s on 4 vCPUs (AMD EPYC).", "Together these used 9.1 vCPU-hours."]}}